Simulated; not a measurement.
{"formula": "Ca2ScIrO6", "space_group": "P2_1/c", "property": "orbital make-up of the electronic states", "method": {"name": "r²SCAN, with Löwdin's projections of the states", "program": "our DFT code", "known_error": "In our tests on 61 crystals, our DFT code and VASP agreed within 0.05 eV on a centre and 1 point on a share nine times in ten, but another choice of orbitals often changes a share by 10 to 60% of itself, and typically moves a centre by 0.1 eV, or by 0.3 for an early metal's d and 0.7 for a metal's p."}, "notes": ["Our DFT code projects the states on free atoms' orbitals, made orthogonal by Löwdin's method, and our own script averages over energy, so counts and shares are approximate.", "A shell's centre is the mean energy of the middle 80% of its filled states, over all its element's atoms, and its marks are the means around their 10% and 90% points. Its count includes its share of the bonds, so a formally empty shell has one too.", "What a shell has below the lowest energy that is counted, as in the 2s bands of N, O and F, is left out, so its count can be short.", "Energies are from the Fermi level, and states are counted down to −12 eV. A shell may have gaps between its marks, so its centre is a mean and needn't be a level. Weight in a distant band can pull a mark far out, and the centre too.", "Densities of states are of both spins, and are converged to about 5%, except beside narrow peaks and in dips. Those at the Fermi level are averaged over about 0.1 eV, so beside a steep edge they take in its tail.", "The rest of the states lies in shells that aren't named, such as most elements' outer s, or in no orbital, as between the atoms. Most metals' empty p shells aren't projected on, so their neighbours' counts and shares take in part of that weight.", "The empty d shell of Ca is projected on for the shares, and not for the counts.", "The d shells of Ca and Sc are wide enough to take in part of the neighbours' states, so their weight in the filled states and at the Fermi level can be too high.", "These states are calculated without spin–orbit coupling, which would split Ir 5d.", "The remaining notes are on the crystal's structure and ground state.", "Without a U, r²SCAN can turn an insulating oxide or halide with moments into a metal.", "The magnetic orders were compared without spin–orbit coupling, which is strong on Ir, and can change which is lowest.", "r²SCAN can give a metal moments that are too large, or that the real one lacks, and can choose the wrong order."], "caution": "The crystal's structure or ground state is in some doubt; see the notes after the results.", "structure": {"cell": {"a": 5.443, "b": 5.61, "c": 9.472, "beta": 124.76}, "sites": [["Ca", "4e", 0.2637, 0.0543, 0.7498], ["Sc", "2a", 0, 0, 0], ["Ir", "2d", 0.5, 0, 0.5], ["O", "4e", 0.1648, 0.0286, 0.2579], ["O", "4e", 0.2567, 0.6976, 0.0477], ["O", "4e", 0.3572, 0.2118, 0.0498]], "relaxed_in": "r²SCAN", "starting_structure": "a calculated one from the Alexandria database"}, "values": {"filled_shells": {"Sc 3d": {"electrons_per_atom": 1.3, "centre_eV": -4.13, "lower_mark_eV": -6.6, "upper_mark_eV": -1.7}, "Ir 5d": {"electrons_per_atom": 6.3, "centre_eV": -4.73, "lower_mark_eV": -6.9, "upper_mark_eV": -0.5}, "O 2p": {"electrons_per_atom": 5.1, "centre_eV": -3.76, "lower_mark_eV": -6.5, "upper_mark_eV": -1.9}}, "states_at_the_fermi_level_per_eV_per_atom": 0.32, "mean_states_per_eV_per_atom_in_ranges_from_the_fermi_level": {"−1.5 to 0 eV": 0.26, "−0.3 to 0 eV": 0.24, "0 to 0.3 eV": 0.38, "0 to 1.5 eV": 0.13}, "shares_at_the_fermi_level_percent": {"Ir 5d": 55, "O 2p": 37, "Sc 3d": 3, "Ca 3d": 2, "the rest": 3}, "states_at_the_fermi_level_per_eV_per_atom_of_its_element": {"Ca 3d": 0.038, "Sc 3d": 0.087, "Ir 5d": 1.76, "O 2p": 0.2}}, "ground_state": {"method": "r²SCAN", "program": "our DFT code", "energy_above_hull_meV_per_atom": 0, "magnetic_order": "ferromagnetic"}, "notes_on_the_results": {"notes": ["Within 1.5 eV of the Fermi level the density of states, per eV and atom and averaged over about 0.1 eV, is highest (0.46) at +0.30 eV. It stays above half of that from −0.13 to +0.47 eV. Within 1.5 eV of the Fermi level it is lowest (0.000) at the upper end of that range.", "The remaining notes are on the crystal's structure and ground state.", "The gap depends on the magnetic order: on the k-points of the final runs in r²SCAN, an order with opposed spins at +8.5 meV per Ir has a gap of about 0.3 eV, where the given order has none.", "Spin–orbit coupling takes the ground state's density of states at the Fermi level from 0.32 to 0.25 per eV per atom.", "By the formula's charges, its Ir has four 5d electrons, and in an octahedron spin–orbit coupling usually leaves such an ion with no moment (J = 0). So the real crystal may well have no moments on Ir, and no order of them. In our tests K₂OsBr₆ and Ba₂YIrO₆ kept their moments even with the coupling, though both are really non-magnetic (Warzanowski et al., doi:10.1103/PhysRevB.108.125120, 2023; and Hammerath et al., arXiv:1707.06027, 2017)."]}, "run_times": {"this_property": ["Our DFT code, r²SCAN single point with density of states, 2 runs (20 atoms, 245 k-points, 1,296-point k-mesh for the density of states, spin-polarised): 1.7 to 2.9 min each on 16 vCPUs (AMD EPYC).", "Of these, the runs added for the analysis of the shells (methods run: r²SCAN) used 27 vCPU-minutes.", "Of these, the runs added for the analysis of the Fermi level (methods run: r²SCAN) used 47 vCPU-minutes.", "A calculation may also rest on runs that weren't added for it."]}}